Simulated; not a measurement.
{"series": "Ions by the loss of Cl from MCl3(PMe3), in the gas", "what_changes": "the central atom, M", "about": "These values are gathered from the members' own records, and the series may have further members that aren't given here. A pair of members is compared in the methods that have both. The methods disagree on it if two put it in opposite orders, each by more than any stated margin, and it's otherwise too close to tell if one is within that margin. Signs are counted likewise. A percentage is null where the mean size is within the margin. Agreement between methods doesn't show that they're right.", "quantities": [{"quantity": "the threshold at 0 K of dissociative attachment, with the electron on what is lost, in eV", "methods_and_checks": ["A threshold is the least energy that an electron has to bring for the parts at rest, with no barrier or resonance calculated, and a negative one means that the step gives out energy. Single points in PySCF, in a triple-zeta basis with diffuse functions (quadruple zeta for CCSD(T)), on ωB97X-D3(BJ) structures, with a shared spin–orbit shift and, unless the value is vertical, zero-point energy. A member may never have been made. Each ion has the lowest form that any start reached. Other isomers weren't searched for, and may lie lower. Thresholds of attachment aren't checked against measurements."], "members": [{"member": "e⁻ + ScCl3(PMe3) → ScCl2(PMe3) + Cl⁻", "ωB97M-V": 1.76, "PBE0-D3(BJ)": 1.86, "r²SCAN-D4": 1.92, "B2GP-PLYP-D3(BJ)": 2.07}, {"member": "e⁻ + YCl3(PMe3) → YCl2(PMe3) + Cl⁻", "ωB97M-V": 2.25, "PBE0-D3(BJ)": 2.2, "r²SCAN-D4": 2.18, "B2GP-PLYP-D3(BJ)": 2.31}, {"member": "e⁻ + LaCl3(PMe3) → LaCl2(PMe3) + Cl⁻", "ωB97M-V": 2.11, "PBE0-D3(BJ)": 2.03, "r²SCAN-D4": 1.96, "B2GP-PLYP-D3(BJ)": 2.17}, {"member": "e⁻ + MoCl3(PMe3) → MoCl2(PMe3) + Cl⁻", "note": "The doublet of MoCl3(PMe3) lies too close to its quartet to be sure of its spin.", "ωB97M-V": 0.01, "PBE0-D3(BJ)": 0.09, "r²SCAN-D4": 0.19, "B2GP-PLYP-D3(BJ)": 0.17}, {"member": "e⁻ + BCl3(PMe3) → BCl2(PMe3) + Cl⁻", "ωB97M-V": 1.15, "PBE0-D3(BJ)": 1.05, "r²SCAN-D4": 0.91, "B2GP-PLYP-D3(BJ)": 1.13, "CCSD(T)": 1.15}, {"member": "e⁻ + AlCl3(PMe3) → AlCl2(PMe3) + Cl⁻", "ωB97M-V": 1.81, "PBE0-D3(BJ)": 1.65, "r²SCAN-D4": 1.62, "B2GP-PLYP-D3(BJ)": 1.77, "CCSD(T)": 1.78}, {"member": "e⁻ + GaCl3(PMe3) → GaCl2(PMe3) + Cl⁻", "ωB97M-V": 0.9, "PBE0-D3(BJ)": 0.91, "r²SCAN-D4": 0.85, "B2GP-PLYP-D3(BJ)": 1.0}, {"member": "e⁻ + InCl3(PMe3) → InCl2(PMe3) + Cl⁻", "ωB97M-V": 0.48, "PBE0-D3(BJ)": 0.47, "r²SCAN-D4": 0.4, "B2GP-PLYP-D3(BJ)": 0.52}, {"member": "e⁻ + SbCl3(PMe3) → SbCl2(PMe3) + Cl⁻", "ωB97M-V": -0.3, "PBE0-D3(BJ)": -0.18, "r²SCAN-D4": -0.22, "B2GP-PLYP-D3(BJ)": -0.19, "CCSD(T)": -0.23}], "agreement": {"margin": 0.05, "all methods": {"on_each_member's_sign": {"agree": 8, "disagree": 0, "too_close_to_tell": 1}, "on_each_pair's_order": {"agree": 34, "disagree": 0, "too_close_to_tell": 2}}, "PBE0-D3(BJ) against ωB97M-V": {"on_each_member's_sign": {"agree": 8, "disagree": 0, "too_close_to_tell": 1}, "on_each_pair's_order": {"agree": 35, "disagree": 0, "too_close_to_tell": 1}, "mean_difference": -0.01, "mean_absolute_difference_as_percent_of_the_mean_size": 6.6, "mean_absolute_difference_in_changes_between_members_as_percent_of_their_mean_size": 10.5}, "r²SCAN-D4 against ωB97M-V": {"on_each_member's_sign": {"agree": 8, "disagree": 0, "too_close_to_tell": 1}, "on_each_pair's_order": {"agree": 34, "disagree": 0, "too_close_to_tell": 2}, "mean_difference": -0.04, "mean_absolute_difference_as_percent_of_the_mean_size": 11.1, "mean_absolute_difference_in_changes_between_members_as_percent_of_their_mean_size": 16.1}, "B2GP-PLYP-D3(BJ) against ωB97M-V": {"on_each_member's_sign": {"agree": 8, "disagree": 0, "too_close_to_tell": 1}, "on_each_pair's_order": {"agree": 35, "disagree": 0, "too_close_to_tell": 1}, "mean_difference": 0.0867, "mean_absolute_difference_as_percent_of_the_mean_size": 8.4, "mean_absolute_difference_in_changes_between_members_as_percent_of_their_mean_size": 10.6}, "CCSD(T) against ωB97M-V": {"on_each_member's_sign": {"agree": 3, "disagree": 0}, "on_each_pair's_order": {"agree": 3, "disagree": 0}, "mean_difference": 0.0133, "mean_absolute_difference_as_percent_of_the_mean_size": 3.1, "mean_absolute_difference_in_changes_between_members_as_percent_of_their_mean_size": 4.7}}}, {"quantity": "the threshold at 0 K of dissociative ionisation, in eV", "methods_and_checks": ["A threshold is the least energy that an electron has to bring for the parts at rest, with no barrier or resonance calculated, and a negative one means that the step gives out energy. Single points in PySCF, in a triple-zeta basis with diffuse functions (quadruple zeta for CCSD(T)), on ωB97X-D3(BJ) structures, with a shared spin–orbit shift and, unless the value is vertical, zero-point energy. A member may never have been made. Each ion has the lowest form that any start reached. Other isomers weren't searched for, and may lie lower. The check that follows covers only the members that are marked as within it. On 16 measured thresholds of dissociative ionisation (of halomethanes, three hydrides and three carbonyls), ωB97M-V is off by a mean of 0.25 eV (2.1%), which passes the limit of 3% that was set beforehand, as do its trends."], "members": [{"member": "e⁻ + ScCl3(PMe3) → ScCl2(PMe3)⁺ + Cl + 2 e⁻", "ωB97M-V": 11.18, "PBE0-D3(BJ)": 11.09, "r²SCAN-D4": 11.14, "B2GP-PLYP-D3(BJ)": 11.22}, {"member": "e⁻ + YCl3(PMe3) → YCl2(PMe3)⁺ + Cl + 2 e⁻", "ωB97M-V": 11.0, "PBE0-D3(BJ)": 10.88, "r²SCAN-D4": 10.93, "B2GP-PLYP-D3(BJ)": 11.0}, {"member": "e⁻ + LaCl3(PMe3) → LaCl2(PMe3)⁺ + Cl + 2 e⁻", "ωB97M-V": 10.56, "PBE0-D3(BJ)": 10.45, "r²SCAN-D4": 10.48, "B2GP-PLYP-D3(BJ)": 10.57}, {"member": "e⁻ + MoCl3(PMe3) → MoCl2(PMe3)⁺ + Cl + 2 e⁻", "note": "The doublet of MoCl3(PMe3) lies too close to its quartet to be sure of its spin.", "ωB97M-V": 10.5, "PBE0-D3(BJ)": 10.4, "r²SCAN-D4": 10.42, "B2GP-PLYP-D3(BJ)": 10.44}, {"member": "e⁻ + BCl3(PMe3) → BCl2(PMe3)⁺ + Cl + 2 e⁻", "ωB97M-V": 10.03, "PBE0-D3(BJ)": 10.0, "r²SCAN-D4": 9.97, "B2GP-PLYP-D3(BJ)": 9.93, "CCSD(T)": 10.02}, {"member": "e⁻ + AlCl3(PMe3) → AlCl2(PMe3)⁺ + Cl + 2 e⁻", "ωB97M-V": 10.92, "PBE0-D3(BJ)": 10.85, "r²SCAN-D4": 10.91, "B2GP-PLYP-D3(BJ)": 10.86, "CCSD(T)": 10.93}, {"member": "e⁻ + GaCl3(PMe3) → GaCl2(PMe3)⁺ + Cl + 2 e⁻", "ωB97M-V": 10.47, "PBE0-D3(BJ)": 10.39, "r²SCAN-D4": 10.46, "B2GP-PLYP-D3(BJ)": 10.43}, {"member": "e⁻ + InCl3(PMe3) → InCl2(PMe3)⁺ + Cl + 2 e⁻", "ωB97M-V": 10.39, "PBE0-D3(BJ)": 10.28, "r²SCAN-D4": 10.36, "B2GP-PLYP-D3(BJ)": 10.33}, {"member": "e⁻ + SbCl3(PMe3) → SbCl2(PMe3)⁺ + Cl + 2 e⁻", "ωB97M-V": 9.13, "PBE0-D3(BJ)": 9.18, "r²SCAN-D4": 9.25, "B2GP-PLYP-D3(BJ)": 9.12, "CCSD(T)": 9.1}], "agreement": {"margin": 0.05, "all methods": {"on_each_member's_sign": {"agree": 9, "disagree": 0}, "on_each_pair's_order": {"agree": 32, "disagree": 0, "too_close_to_tell": 4}}, "PBE0-D3(BJ) against ωB97M-V": {"on_each_member's_sign": {"agree": 9, "disagree": 0}, "on_each_pair's_order": {"agree": 33, "disagree": 0, "too_close_to_tell": 3}, "mean_difference": -0.0733, "mean_absolute_difference_as_percent_of_the_mean_size": 0.8, "mean_absolute_difference_in_changes_between_members_as_percent_of_their_mean_size": 8.3}, "r²SCAN-D4 against ωB97M-V": {"on_each_member's_sign": {"agree": 9, "disagree": 0}, "on_each_pair's_order": {"agree": 33, "disagree": 0, "too_close_to_tell": 3}, "mean_difference": -0.0289, "mean_absolute_difference_as_percent_of_the_mean_size": 0.5, "mean_absolute_difference_in_changes_between_members_as_percent_of_their_mean_size": 9.5}, "B2GP-PLYP-D3(BJ) against ωB97M-V": {"on_each_member's_sign": {"agree": 9, "disagree": 0}, "on_each_pair's_order": {"agree": 35, "disagree": 0, "too_close_to_tell": 1}, "mean_difference": -0.0311, "mean_absolute_difference_as_percent_of_the_mean_size": 0.4, "mean_absolute_difference_in_changes_between_members_as_percent_of_their_mean_size": 7.7}, "CCSD(T) against ωB97M-V": {"on_each_member's_sign": {"agree": 3, "disagree": 0}, "on_each_pair's_order": {"agree": 3, "disagree": 0}, "mean_difference": -0.01, "mean_absolute_difference_as_percent_of_the_mean_size": 0.2, "mean_absolute_difference_in_changes_between_members_as_percent_of_their_mean_size": 2.2}}}, {"quantity": "the threshold at 0 K of dissociative attachment, with the electron on what remains, in eV", "methods_and_checks": ["A threshold is the least energy that an electron has to bring for the parts at rest, with no barrier or resonance calculated, and a negative one means that the step gives out energy. Single points in PySCF, in a triple-zeta basis with diffuse functions (quadruple zeta for CCSD(T)), on ωB97X-D3(BJ) structures, with a shared spin–orbit shift and, unless the value is vertical, zero-point energy. A member may never have been made. Each ion has the lowest form that any start reached. Other isomers weren't searched for, and may lie lower. Thresholds of attachment aren't checked against measurements."], "members": [{"member": "e⁻ + ScCl3(PMe3) → ScCl2(PMe3)⁻ (as loosely held pieces) + Cl", "note": "ScCl2(PMe3)⁻ has 1 stretched or broken Sc–P bond (6.12 Å). Without the long bond, its pieces are ScCl2 (Hirshfeld charge -0.89) and C3H9P (Hirshfeld charge -0.11). So this value isn't comparable with an intact ion's. In PBE0-D3(BJ), r²SCAN-D4 and B2GP-PLYP-D3(BJ) the first search's form of ScCl2(PMe3)⁻ is lower than the one given, by up to 0.33 eV.", "ωB97M-V": 4.84, "PBE0-D3(BJ)": 5.12, "r²SCAN-D4": 5.2, "B2GP-PLYP-D3(BJ)": 5.19}, {"member": "e⁻ + YCl3(PMe3) → YCl2(PMe3)⁻ (as loosely held pieces) + Cl", "note": "YCl2(PMe3)⁻ has 1 stretched or broken Y–P bond (5.15 Å). Without the long bond, its pieces are YCl2 (Hirshfeld charge -0.91) and C3H9P (Hirshfeld charge -0.09). So this value isn't comparable with an intact ion's. The methods disagree on the form of YCl2(PMe3)⁻: another is lower in PBE0-D3(BJ) and r²SCAN-D4, by up to 0.31 eV. The methods disagree on the spin of YCl2(PMe3)⁻: the triplet is lower in PBE0-D3(BJ) and r²SCAN-D4, by up to 0.33 eV. The relaxed YCl2(PMe3)⁻ is taken as the singlet in every method.", "ωB97M-V": 5.04, "PBE0-D3(BJ)": 5.18, "r²SCAN-D4": 5.37, "B2GP-PLYP-D3(BJ)": 5.15}, {"member": "e⁻ + LaCl3(PMe3) → LaCl2(PMe3)⁻ + Cl", "note": "The singlet of LaCl2(PMe3)⁻ lies too close to its triplet to be sure of its spin.", "ωB97M-V": 5.08, "PBE0-D3(BJ)": 4.84, "r²SCAN-D4": 4.79, "B2GP-PLYP-D3(BJ)": 5.02}, {"member": "e⁻ + MoCl3(PMe3) → MoCl2(PMe3)⁻ + Cl", "note": "The methods disagree on the spin of MoCl2(PMe3)⁻: the quartet is lower in B2GP-PLYP-D3(BJ), by up to 0.13 eV. The relaxed MoCl2(PMe3)⁻ is taken as the sextet in every method. The doublet of MoCl3(PMe3) lies too close to its quartet to be sure of its spin.", "ωB97M-V": 2.72, "PBE0-D3(BJ)": 2.79, "r²SCAN-D4": 2.86, "B2GP-PLYP-D3(BJ)": 2.87}, {"member": "e⁻ + BCl3(PMe3) → BCl2(PMe3)⁻ + Cl", "ωB97M-V": 4.52, "PBE0-D3(BJ)": 4.45, "r²SCAN-D4": 4.38, "B2GP-PLYP-D3(BJ)": 4.46, "CCSD(T)": 4.35}, {"member": "e⁻ + AlCl3(PMe3) → AlCl2(PMe3)⁻ (as loosely held pieces) + Cl", "note": "AlCl2(PMe3)⁻ has 1 stretched or broken Al–P bond (5.77 Å). Without the long bond, its pieces are AlCl2 (Hirshfeld charge -0.87) and C3H9P (Hirshfeld charge -0.13). So this value isn't comparable with an intact ion's.", "ωB97M-V": 3.8, "PBE0-D3(BJ)": 3.97, "r²SCAN-D4": 4.09, "B2GP-PLYP-D3(BJ)": 3.99, "CCSD(T)": 3.85}, {"member": "e⁻ + GaCl3(PMe3) → GaCl2(PMe3)⁻ (as loosely held pieces) + Cl", "note": "GaCl2(PMe3)⁻ has 1 stretched or broken Ga–P bond (5.78 Å). Without the long bond, its pieces are GaCl2 (Hirshfeld charge -0.85) and C3H9P (Hirshfeld charge -0.15). So this value isn't comparable with an intact ion's.", "ωB97M-V": 2.16, "PBE0-D3(BJ)": 2.37, "r²SCAN-D4": 2.41, "B2GP-PLYP-D3(BJ)": 2.4}, {"member": "e⁻ + InCl3(PMe3) → InCl2(PMe3)⁻ + Cl", "ωB97M-V": 1.51, "PBE0-D3(BJ)": 1.57, "r²SCAN-D4": 1.57, "B2GP-PLYP-D3(BJ)": 1.48}, {"member": "e⁻ + SbCl3(PMe3) → SbCl2(PMe3)⁻ + Cl", "ωB97M-V": 1.21, "PBE0-D3(BJ)": 1.42, "r²SCAN-D4": 1.44, "B2GP-PLYP-D3(BJ)": 1.32, "CCSD(T)": 1.18}], "agreement": {"margin": 0.05, "all methods": {"on_each_member's_sign": {"agree": 9, "disagree": 0}, "on_each_pair's_order": {"agree": 33, "disagree": 1, "too_close_to_tell": 2}}, "PBE0-D3(BJ) against ωB97M-V": {"on_each_member's_sign": {"agree": 9, "disagree": 0}, "on_each_pair's_order": {"agree": 34, "disagree": 1, "too_close_to_tell": 1}, "mean_difference": 0.0922, "mean_absolute_difference_as_percent_of_the_mean_size": 4.7, "mean_absolute_difference_in_changes_between_members_as_percent_of_their_mean_size": 10.0}, "r²SCAN-D4 against ωB97M-V": {"on_each_member's_sign": {"agree": 9, "disagree": 0}, "on_each_pair's_order": {"agree": 34, "disagree": 1, "too_close_to_tell": 1}, "mean_difference": 0.137, "mean_absolute_difference_as_percent_of_the_mean_size": 6.8, "mean_absolute_difference_in_changes_between_members_as_percent_of_their_mean_size": 13.8}, "B2GP-PLYP-D3(BJ) against ωB97M-V": {"on_each_member's_sign": {"agree": 9, "disagree": 0}, "on_each_pair's_order": {"agree": 33, "disagree": 1, "too_close_to_tell": 2}, "mean_difference": 0.111, "mean_absolute_difference_as_percent_of_the_mean_size": 4.2, "mean_absolute_difference_in_changes_between_members_as_percent_of_their_mean_size": 9.1}, "CCSD(T) against ωB97M-V": {"on_each_member's_sign": {"agree": 3, "disagree": 0}, "on_each_pair's_order": {"agree": 3, "disagree": 0}, "mean_difference": -0.05, "mean_absolute_difference_as_percent_of_the_mean_size": 2.6, "mean_absolute_difference_in_changes_between_members_as_percent_of_their_mean_size": 6.6}}}]}